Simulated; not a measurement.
{"formula": "Rb2AuIBr6", "space_group": "P2_1/c", "property": "Bader charges", "method": {"name": "r²SCAN+rVV10, with Bader's analysis of the density", "program": "our DFT code", "known_error": "In our tests on over 100 crystals, our DFT code's and VASP's mean charges of an element differed by 0.01 e in the median, and by about 0.3 e at most, in perchlorates, where our DFT code's match a calculation with all the electrons."}, "notes": ["Sites are numbered by element in the order of the structure's list, and are given only where an element's atoms differ by 0.05 e or more.", "A Bader charge is not an oxidation state: in a salt it's usually smaller, and in an alloy it also counts how the atoms share the space.", "Our own script averages the atoms' charges, and gives any maximum of the density on a bond between two like atoms of a non-metal or metalloid to those atoms.", "The values leave out spin–orbit coupling.", "The remaining notes are on the crystal's structure and ground state.", "In our tests on compounds of Rh, Ir, Pd, Pt or Au with oxygen or a halogen, the gap in r²SCAN+rVV10 was typically 30 to 50% narrower than HSE06's, which may itself be too wide.", "With spin–orbit coupling a gap in r²SCAN+rVV10 is usually too narrow, so it needn't be nearer the real one than the gap without."], "values": {"mean_charges_e": {"Rb": 0.86, "Au": 0.51, "I": 0.17, "Br": -0.4}, "charges_of_unlike_sites_e": {"Br1": -0.37, "Br2": -0.34, "Br3": -0.49}, "mean_basin_volumes_Å3": {"Rb": 29.1, "Au": 22.8, "I": 43.2, "Br": 37.9}}, "structure": {"cell": {"a": 9.989, "b": 6.434, "c": 12.575, "beta": 118.83}, "sites": [["Rb", "4e", 0.2546, 0.0469, 0.7802], ["Au", "2a", 0, 0, 0], ["I", "2d", 0.5, 0, 0.5], ["Br", "4e", 0.0947, 0.5509, 0.7175], ["Br", "4e", 0.1485, 0.699, 0.9979], ["Br", "4e", 0.3883, 0.2018, 0.0908]], "relaxed_in": "r²SCAN+rVV10", "starting_structure": "a calculated one from the Alexandria database"}, "ground_state": {"method": "r²SCAN+rVV10", "program": "our DFT code", "energy_above_hull_meV_per_atom": 9, "magnetic_order": "none"}, "run_times": {"this_property": ["Our DFT code, r²SCAN+rVV10 single point with Bader charges (20 atoms, 60 k-points): 33 s on 16 vCPUs (Intel Xeon)."]}}